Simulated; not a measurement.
{"formula": "Cd3P2", "space_group": "P4_2/nmc", "property": "relaxed structure and ground state", "method": {"name": "OFR2", "program": "VASP 6.6.1", "in_general": "The crystal is relaxed with density functional theory in VASP, a plane-wave PAW code, using OFR2, a meta-GGA functional that takes the density's Laplacian in place of the orbitals' kinetic energy, with spin. DFT starts from a learned potential's guess (PET-MAD or PET-OMat) where that lies near the starting structure, and from the starting structure too where the guess goes far. A few collinear magnetic orders are tried wherever a moment survives, and the relaxation keeps the starting symmetry unless such an order lowers it. All this is at 0 K, for perfectly ordered crystals, without zero-point energy, spin–orbit coupling, a Hubbard U or long-range dispersion forces. VASP gives the energies, forces and stresses, and our own optimiser moves the atoms and the cell, with the stress corrected for the finite cutoff. In our tests 14 of 17 magnets with up to four atoms gave a result, for 4 to 38 core-hours each, and most larger ones hadn't after three hours on 16 CPUs. Its stress missed its energy's slope by enough to move the volumes of elemental H, Mn and Fe by 4 to 5%, and its forces on Zr were noisy by up to 0.08 eV/Å. Two elements that it doesn't take here converged in it to energies that seem too low by over 0.1 eV per atom, and a compound could do the same.", "caveats": ["In our tests this functional took one or more elements, which it isn't run on, to energies that seem too low by over 0.1 eV per atom. A compound could do the same.", "This is the tetragonal Cd₃P₂, of the Zn₃P₂ type. It has also been described as cubic."]}, "structure": {"origin_choice": 2, "cell": {"a": 8.734, "c": 12.264}, "sites": [["Cd", "8g", 0.25, 0.039, 0.1315], ["Cd", "8g", 0.25, 0.5074, 0.3987], ["Cd", "8g", 0.25, 0.5344, 0.8512], ["P", "4c", 0.75, 0.25, 0.0077], ["P", "4d", 0.25, 0.25, 0.4898], ["P", "8f", 0.0076, 0.9924, 0.25]], "relaxed_in": "OFR2", "starting_structure": "a calculated one from the Materials Project", "before_relaxation": {"space_group": "P4_2/nmc", "origin_choice": 2, "cell": {"a": 8.803, "c": 12.35}, "sites": [["Cd", "8g", 0.25, 0.0389, 0.1323], ["Cd", "8g", 0.25, 0.5069, 0.4002], ["Cd", "8g", 0.25, 0.5353, 0.8505], ["P", "4c", 0.75, 0.25, 0.0078], ["P", "4d", 0.25, 0.25, 0.4909], ["P", "8f", 0.0075, 0.9925, 0.25]]}}, "values": {"volume_Å3_per_atom": 23.39, "density_g_per_cm3": 5.67, "formation_energy_eV_per_atom": -0.105, "band_gap_eV": 0.11, "least_direct_gap_eV": 0.11, "magnetic_order": "none"}, "notes_on_the_results": {"notes": ["Relaxed Cd₃P₂: space group P4_2/nmc, 40 atoms in the primitive cell, 23.39 Å³ per atom, 5.67 g/cm³", "Neighbours: Cd1 has 4 P (1 at 2.53, 2 at 2.60 and 1 at 3.05 Å) [CdP₄ tetrahedron, uneven bonds, angles 101 to 120°]. Cd2 has 4 P (2 at 2.51 and 2 at 2.79 Å) [CdP₄ tetrahedron, uneven bonds, angles 99 to 121°]. Cd3 has 4 P (1 at 2.56, 2 at 2.60 and 1 at 3.01 Å) [CdP₄ tetrahedron, uneven bonds, angles 99 to 120°]. P1 has 6 Cd (2 at 2.51, 2 at 2.56 and 2 at 3.05 Å). P2 has 6 Cd (2 at 2.51, 2 at 2.53 and 2 at 3.01 Å). P3 has 6 Cd (4 at 2.60 and 2 at 2.79 Å). The shortest Cd–Cd distance is 3.30 Å.", "Formation energy: −0.105 eV per atom, from hcp Cd (space group P6_3/mmc) and black P (space group Cmce; measured enthalpies usually start from red P or else from white P, which lies higher).", "Magnetism: no moments survive from a start with parallel spins.", "Band gap (OFR2): 0.11 eV, direct, at Γ."]}, "run_times": {"this_calculation": ["The learned potential PET-MAD, first guess at the structure, which DFT may not use (40 atoms): 13 s on 4 vCPUs (AMD EPYC).", "VASP, OFR2 single point, 3 runs (40 atoms): from 7.7 min (8 k-points, spin-polarised, light settings) to 14 min (32 k-points) on 16 vCPUs (AMD EPYC), summing to 36 min.", "The learned potential PET-OMat, finite-difference Hessian to precondition DFT's relaxation (40 atoms): 10 s on 4 vCPUs (AMD EPYC).", "VASP, OFR2 relaxation (40 atoms, 36 k-points, 3 steps): 20 min on 32 vCPUs (Intel Xeon).", "VASP, OFR2 single point with band energies (40 atoms, 36 k-points, bands at 39 k-points): 41 min on 16 vCPUs (AMD EPYC).", "Together these used 31 vCPU-hours."]}}